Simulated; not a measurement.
{"title": "F• breaking the Sn–Si back bond of (*Si)₂(*SiF)SnF, from the Sn side, on Si(100)-(2×1), with one F on each dimer atom", "sort": "a radical's attack on a back bond", "process": "chemical etching, by neutral molecules or atoms in a vacuum, with no ions, light or solvent", "equation": "(*Si)₂(*SiF)SnF + F(g) → (*Si)(*SiF)SnF₂ + *Si•", "notation": "A star marks an atom that is bound to the rest of the solid, a dot a dangling bond, and (g) one molecule or atom in the gas.", "surface": "Si(100)-(2×1), with one F on each dimer atom. Sn took the place of the reacting Si atom.", "molecules": ["F, fluorine atom"], "series": [{"series": "A radical breaks one of a surface atom's bonds (the etchant: F; the surface: Si(100)-(2×1), with one F on each dimer atom; the site: 1; the atom's end groups: F; the atom's bonds to the solid: 3; the atom that the radical attacks: the reacting one; the reacting element: Sn; the kind of bond: one to the solid)", "what_changes": "the bond", "here": "to *Si (a back bond)"}, {"series": "A radical breaks one of a surface atom's bonds (the etchant: F; the surface: Si(100)-(2×1), with one F on each dimer atom; the site: 1; the bond: to *Si (a back bond); the atom's end groups: F; the atom's bonds to the solid: 3; the atom that the radical attacks: the reacting one)", "what_changes": "the reacting element", "here": "Sn"}, {"series": "A radical breaks one of a surface atom's bonds (the etchant: F; the surface: Si(100)-(2×1), with one F on each dimer atom; the site: 1; the atom's end groups at first: F; the atom that the radical attacks: the reacting one; the reacting element: Sn; the kind of bond: one to the solid; the earlier steps' gas: F₂)", "what_changes": "the number of earlier steps on that atom, and where an atom has unlike bonds the one that breaks", "here": "0, (*Si)₂(*SiF)SnF, bond to *Si (a back bond)"}, {"series": "A radical breaks one of a surface atom's bonds (the etchant: X; the surface: Si(100)-(2×1), with one X on each dimer atom; the site: 1; the bond: to *Si (a back bond); the atom's end groups: X; the atom's bonds to the solid: 3; the atom that the radical attacks: the reacting one; the reacting element: Sn)", "what_changes": "the halogen X", "here": "F"}], "method": {"slab": "The slab was cut from the bulk crystal, with 7 atomic layers and an H-capped back. The lowest 2 layers and their H are held. For this record DFT relaxed all but the 32 held atoms of the slab's 80 (SnSi₅₅H₁₆F₈), in a periodic cell of 10.87 by 10.87 Å at 90° (1.18 nm²) that is 25 Å high. The cell's sides and the held atoms' places were set beforehand, with our DFT code, another plane-wave PAW code.", "dft": "Plane-wave PAW DFT in VASP 6.6.1, with a cutoff of 500 eV, a 2×2 mesh of k-points shifted from Γ by 0.5 and 0.5 of a step, Gaussian smearing of 0.01 eV and a dipole correction. Each gas is one molecule in a box, at the same cutoff. The PAW datasets are VASP's F_GW_new, H_GW, Si and Sn_d, whose projectors are applied in real space on slabs. Structures were converged on r²SCAN+rVV10's own forces, to 0.03 eV/Å unless a doubt says otherwise, by our optimiser, in which a learned potential only chooses the next point. Each energy is then a single point from a fresh start, with its total moment held at a whole number. Where a closed shell on a slab had orbitals that polarise easily, or a narrow gap, a start with opposed moments was tried too, and a triplet if that won, if the gap was narrow or, in r²SCAN+rVV10, if one atom had filled and empty levels close together. A molecule with a small gap was tried at other total moments. Other methods began from r²SCAN+rVV10's moments, and on a slab kept an open shell's total. The lowest state is given, and that search can miss a lower one. The values in HSE06-D3(BJ), rev-vdW-DF2 and RPBE are such single points on r²SCAN+rVV10's structures, and not those methods' own minima or saddles. RPBE has no dispersion term, so can put a state that dispersion binds, as it does a large adsorbed molecule, far too high. Short launches in RPBE start each run, seed its spins, and print the charges of r²SCAN+rVV10's orbitals, which they then hold still. Their energies and forces, of which VASP can warn, aren't used. HSE06's exact exchange is on VASP's coarser grid (PRECFOCK = Fast), which by an estimate puts about 1% of such cases off by 0.02 to 0.05 eV, or over 10% of a small value.", "search": "Paths were searched with the potential PET-MAD (PET-MAD-S 1.6, learned from r²SCAN without spin), with D3(BJ) added. From 2 choices of reacting atoms it relaxed 100 poses with the bonds half made, tried to climb from 10 of them to saddles, and drove the bonds from 26 other starts, and found 6 paths, repeats included. 4 of the lowest paths were then tried in DFT. The record gives one that runs downhill from the gas if there is one, and otherwise the lowest, preferring those without side reactions. A lower path, or another reaction altogether, may exist. Any barrier between the gas and the path's start wasn't searched for in DFT. Beside those counts, a second search from 25 new starts, with another learned potential, offered DFT no further path. Paths that begin after some other reaction were refused. That was so for 22 of the first search's tries, so another reaction may come first. The lowest product was also sought by a second search, from new starts. Products with no other broken bond were also sought from every side of the bond. In a further try DFT led the etchant to the bond along 4 open lines, which PET-MAD had helped to choose. On a line, one of the etchant's atoms was held near points 0.2 Å apart while the rest relaxed roughly, and was then let go. Saddles were sought freely from the humps of any line that ended as asked. Of 4 starts, 2 gave the step's new bonds with no other change, and 2 took the etchant to another atom or bond. That gave no whole path that could be used."}, "known_errors": ["For five abstractions of H from silanes and germane by H or Br atoms in the gas, whose measured activation energies are 0.03 to 0.22 eV, r²SCAN+rVV10 and HSE06-D3(BJ) gave no barrier, and CCSD(T) on r²SCAN+rVV10's paths was 67% too low, so all missed our mark. The highest step of one atom's removal didn't predict the measured activation energies of eight whole etches of Si and SiO₂, and missed our mark. Three of those, all by halogens or their atoms, had a stage for which no path to a stable product was found, and the other five were off by 0.8 eV on average (about 80%). These checks, and any counts of repeated searches, are from calculations in our DFT code, another code. The quickest 26 of 28 steps that were searched afresh in both codes had the same sort of outcome, though in one a search found only a part of the path. Their r²SCAN+rVV10 barriers and other energies differed by a mean 0.018 eV (under 2%), and by at most 0.05 eV but for two reaction energies (0.13 and 0.28 eV), whose searches probably found different products. The other 2 weren't compared.", "In a random 44 steps with a whole barrier, a harder search from another seed moved that by a mean 0.04 eV (3%), and lowered no highest saddle by over 0.05 eV, but in two it found only a barrier 0.3 or 0.5 eV (5 or 48%) higher. Of eight with a partial or stray path, it lowered one by 1.05 eV (75% of those barriers' mean). Of 11 with no barrier, it gave a saddle in one. ", "Energies are electronic ones, extrapolated to no smearing, with no zero-point, thermal or entropy terms and no spin–orbit coupling. They hold for this slab and coverage, and the slab's size wasn't varied for this case."], "doubts": ["Semilocal DFT spreads an unpaired electron too widely, which usually lowers a radical's barriers, and can remove them."], "reacting_bonds": {"mechanism_searched": "The radical binds to the reacting Sn atom, and the bond parts. An attack on the bond's other atom is another step.", "site_and_mechanism": "directly", "bonds_to_form": ["Sn49–F81"], "bonds_to_break": ["Sn49–Si41"]}, "outcome": "No stable product was found. The atoms were dragged into the product's bonding, and fell out of it when they were let go.", "values": [{"quantity": "barrier", "definition": "No saddle was found, in r²SCAN+rVV10. The other methods didn't test that.", "eV": null}], "notes": ["HSE06-D3(BJ)'s values, and any that build on them, are less sure for the path's start, where r²SCAN+rVV10's gap is under 0.3 eV, since exact exchange on so few k-points can open a false gap."], "states": {"about": "All of these are r²SCAN+rVV10's, unless a key names another method. An atom's number is its place in the cell, and a bonded neighbour is any atom within about 1.3 times the sum of the covalent radii, which at a saddle can be a mere contact. Energies count from the surface before the step, with any arriving gas far away. An atom's moment is that within its Voronoi cell. A slab's gap and edges are those of the whole thin slab at its k-points, surface states and underside included, so they aren't the material's own. Those points omit Γ, so they can overstate even the slab's gap, and serve only to compare states. The dipole is the whole cell's, and is positive where its positive end is on top. Bader's charges are left out where their basins were doubtful, and on a slab with covalent bonds between like atoms, where their signs can mislead. Hirshfeld's are on another scale, and are usually several times smaller. ", "in_order": [{"state": "the surface before the step", "is": "a minimum", "lengths_Å": {"Sn49–Si41": 2.57}, "bonded_neighbours_Å": {"Si41": "Si50 2.33, Si34 2.36, Si37 2.36, Sn49 2.57", "Sn49": "F73 1.93, Si41 2.57, Si48 2.57, Si52 2.64"}, "hirshfeld_charges_e": {"Si41": -0.03, "Sn49": 0.31}, "gap_eV": {"r²SCAN+rVV10": 1.4, "HSE06-D3(BJ)": 1.84}, "band_edges_from_the_vacuum_eV": {"r²SCAN+rVV10": {"highest_filled": -6.86, "lowest_empty": -5.47}, "HSE06-D3(BJ)": {"highest_filled": -7.2, "lowest_empty": -5.36}}, "dipole_e_Å": -1.14}, {"state": "the arriving gas", "is": "an atom of F", "bonded_neighbours_Å": {"F81": "none"}, "hirshfeld_charges_e": {"F81": 0.0}, "moments_muB": {"molecule": 1.0, "F81": 1.0}}, {"state": "the path's start", "is": "a minimum", "energy_eV": -3.06, "lengths_Å": {"Sn49–F81": 2.02, "Sn49–Si41": 2.92}, "bonded_neighbours_Å": {"Si41": "Si37 2.34, Si50 2.34, Si34 2.36, Sn49 2.92", "Sn49": "F73 1.93, F81 2.02, Si48 2.61, Si52 2.63, Si41 2.92", "F81": "Sn49 2.02"}, "hirshfeld_charges_e": {"Si41": 0.01, "Sn49": 0.4, "F81": -0.26}, "moments_muB": {"cell": 1.0, "Si41": 0.38}, "gap_eV": {"r²SCAN+rVV10": 0.19, "HSE06-D3(BJ)": 0.51}, "dipole_e_Å": -1.28}, {"state": "the path's end", "is": "no minimum, but the point to which the atoms were dragged", "energy_eV": -2.98, "lengths_Å": {"Sn49–F81": 1.98, "Sn49–Si41": 3.3}}]}, "structures": {"about": "Positions in Å of the reacting groups and the atoms that hold them, with the vacuum along +z. The minima and saddles are r²SCAN+rVV10's. The slab is periodic in its plane, so two bonded atoms may be printed a cell apart.", "the path's start": "Si34 2.71 8.17 12.47; Si37 5.43 5.42 12.27; Si41 4.19 6.80 13.69; Si48 1.31 4.01 13.70; Sn49 3.19 4.64 15.39; Si50 5.96 7.65 14.96; Si52 5.24 3.04 14.98; F73 2.94 5.98 16.75; F81 2.49 3.07 16.44"}, "run_times": ["r²SCAN+rVV10 relaxation in VASP, with the learned potential PET-MAD choosing the steps, 2 runs (80 atoms): 770 to 853 s each on 16 vCPUs (AMD EPYC).", "r²SCAN+rVV10 single point in VASP, after a rough start in RPBE, 6 runs (80 to 81 atoms): 270 to 653 s each on 32 vCPUs (AMD EPYC, Intel Xeon).", "search for the step's paths with the learned potential PET-MAD and D3(BJ) (81 atoms): 1,515 s on 16 vCPUs (AMD EPYC).", "starts for a second search with the learned potential PET-MAD and D3(BJ) (81 atoms): 104 s on 8 vCPUs (AMD EPYC).", "searches for saddles and their ends with a learned potential, and not DFT (81 atoms): 17 s on one shared H100.", "r²SCAN+rVV10 relaxation of a molecule in VASP, with the learned potential PET-MAD choosing the steps (1 atoms): 161 s on 8 vCPUs (AMD EPYC).", "r²SCAN+rVV10 single point of a molecule in VASP, after a rough start in RPBE (1 atoms): 310 s on 8 vCPUs (AMD EPYC).", "r²SCAN+rVV10 search for saddles and their ends in VASP, with the learned potential PET-MAD choosing the steps, 2 runs (81 atoms): 5,530 to 8,895 s each on 32 vCPUs (AMD EPYC).", "r²SCAN+rVV10 relaxation in VASP, with the learned potential PET-MAD choosing the steps, 3 runs (81 atoms): 1,477 to 19,910 s each on 32 vCPUs (AMD EPYC).", "search for the lowest product with the learned potential PET-MAD and D3(BJ) (81 atoms): 264 s on 16 vCPUs (AMD EPYC).", "first guesses at the step's saddles with the learned potential PET-MAD and D3(BJ) (81 atoms): 173 s on 16 vCPUs (AMD EPYC).", "relaxations with a learned potential, and not DFT (81 atoms): 26 s on one shared H100.", "checks of the proposed structures with the learned potential PET-MAD and D3(BJ) (81 atoms): 16 s on 8 vCPUs (AMD EPYC).", "rev-vdW-DF2 single point of a molecule in VASP, after a rough start in RPBE (1 atoms): 134 s on 8 vCPUs (AMD EPYC).", "RPBE single point of a molecule in VASP, after a rough start in RPBE (1 atoms): 74 s on 8 vCPUs (AMD EPYC).", "HSE06-D3(BJ) single point of a molecule in VASP, after a rough start in RPBE (1 atoms): 70 s on 8 vCPUs (AMD EPYC).", "rev-vdW-DF2 single point in VASP, after a rough start in RPBE (80 atoms): 380 s on 16 vCPUs (AMD EPYC).", "RPBE single point in VASP, after a rough start in RPBE (80 atoms): 255 s on 16 vCPUs (AMD EPYC).", "HSE06-D3(BJ) single point in VASP, after a rough start in RPBE, 3 runs (80 to 81 atoms): 781 to 2,023 s each on 32 vCPUs (AMD EPYC, Intel Xeon).", "rev-vdW-DF2 single point in VASP, after a rough start in RPBE, 2 runs (81 atoms): 268 to 377 s each on 32 vCPUs (AMD EPYC).", "RPBE single point in VASP, after a rough start in RPBE, 2 runs (81 atoms): 204 to 223 s each on 32 vCPUs (AMD EPYC).", "r²SCAN+rVV10 force constants by finite differences in VASP (1 atoms): 481 s on 8 vCPUs (AMD EPYC).", "r²SCAN+rVV10 force constants by finite differences in VASP, 2 runs (80 to 81 atoms): 4,580 to 9,327 s each on 32 vCPUs (AMD EPYC).", "search for open lines to the bond with the learned potential PET-MAD and D3(BJ) (81 atoms): 606 s on 16 vCPUs (AMD EPYC).", "r²SCAN+rVV10 search for a direct attack in VASP, with the learned potential PET-MAD choosing the steps, 5 runs (81 atoms): 15,165 to 31,832 s each on 32 vCPUs (AMD EPYC).", "search for an intact product with the learned potential PET-MAD and D3(BJ) (81 atoms): 454 s on 16 vCPUs (AMD EPYC)."]}